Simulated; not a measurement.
{"property": "core-level binding energies and their shifts (XPS)", "surface": "amorphous SiO₂ with 2.1 OSiMe₃ and 2.1 OH per nm²", "species": "O2 (oxygen), after a reaction on the surface. It has become CH3O2 (with CH3 from the slab, bonded to the surface's Si). Within the slab 1 Si–C bond opened.", "structure_from": "r²SCAN+rVV10 in our DFT code relaxed it, after a search with a learned potential. That search was for the whole adsorbate and met this product on the way, so other products may lie lower, and the barrier to it wasn't calculated. In that functional it lies at -1.73 eV from the clean slab and the free adsorbate.", "series": ["Core levels of the products of the adsorption of oxidants on amorphous SiO₂ with 2.1 OSiMe₃ and 2.1 OH per nm², changing the oxidant", "Core levels of the products of the adsorption of O2 on amorphous SiO₂, changing how the surface is ended"], "slab": "The slab was cut from a glass that the learned potential PET-MAD-S 1.6 quenched from the melt, and that r²SCAN+rVV10 relaxed to zero stress. Its lower part is held, and the cut bonds there are capped with H or OH. That potential chose which silanols to condense, and annealed the top, and r²SCAN+rVV10 then chose among several forms. SiMe₃ took the place of H in half of the silanols. Here its cell has 62 O, 32 Si, 36 H and 9 C in all, on 1.45 nm², which makes 0.69 of the added species per nm². This is one patch of 1.5 nm² of one glass, whose sites differ from each other and from other patches'. It has strained small rings, and hollows about 5 Å deep. The clean face is metastable, as a rearranged form of a slab of 137 atoms lies about 0.1 eV lower in r²SCAN+rVV10.", "definition": "A binding energy is the energy that takes one electron out of that atom's core shell, with the other electrons relaxed and the nuclei held, as in the main line of an X-ray photoelectron spectrum (XPS). It counts from the clean face's vacuum level, with the substrate's own lines held where they are on the clean face, as spectra are aligned in practice. A measured spectrum counts from the sample's Fermi level, and so lies several eV lower, so it's the distances between the lines here, the substrate's included, that compare with one. A shift is this line less the other, so that a positive one is a higher binding energy. Its initial-state part is the change in the depth of the shell's Kohn–Sham level without a hole, and its final-state part is the rest, which is negative where the hole is better screened. Satellites, multiplets and vibrations are left out.", "method": "Plane-wave PAW DFT in VASP 6.6.1, in r²SCAN, HSE06 and PBEsol, all on that one structure, with a cutoff of 450 eV, real-space projectors, Gaussian smearing of 0.05 eV, the Γ point, and the Coulomb kernel cut off across the vacuum. The PAW files are O, Si_GW, H and C. Each energy is the difference of two self-consistent total energies, with and without the hole (ΔSCF). The hole is spherical and has no spin, and the rest of the core is frozen. The runs have no spin. The electron leaves the slab. Our own classical correction turns the thin slab, with a hole in every cell, into a thick solid with one hole. It treats the hole as a charge in a layered dielectric (after Komsa and Pasquarello, Phys. Rev. Lett. 110, 095505, 2013), whose permittivity is the slab's own answer to a field in r²SCAN. With a hole the bands' fillings are held, with few or no empty bands, so VASP's warnings of too few bands and of their order are expected. The energy is minimised until a step gains under 3 meV, or for at most 16 steps (twice, if those still gain over 30), in PBEsol from the ground state's orbitals, and then in each other functional from the last one's. That aims at the state which grows out of the ground state, though where the hole pulls an empty level down, electrons can drift into it. Charges are Bader's, from critic2, and count the hole's own. They're only a rough guide to a shift, since a hole makes its atom's basin swell, and the border between two atoms of one element moves easily. So a species' gain of Bader electrons overstates what the hole draws from the slab, most of all where its atom is bonded to the surface. A bond here is a distance within about 0.4 Å of the sum of two covalent radii.", "scale": "The calculation gives only differences, so each functional is made to match one measured line of each element, which no shift depends on: O 1s at 539.9 eV in H2O gas (as given by Ozaki et al., 2016); Si 2p3/2 at 107.1 eV in SiH4 gas (our estimate from the 107.3 eV that Ozaki et al., 2016 give for Si 2p, which we take for the doublet's centre); C 1s at 290.84 eV in CH4 gas (as given by Wang and Chong, 2025).", "known_errors": "Our lab check was on OH, water and small molecules on oxides, half of them on TiO₂. r²SCAN missed 14 measured shifts between two lines of one element in one sample by 0.30 eV on average, or 11% of their mean size (HSE06 by 0.31 eV and PBEsol by 0.29 eV), and by 1.1 at most, and had the right sign in 14 of the 14 of 0.2 eV or more. It missed 4 distances between lines of unlike elements by 0.34 eV on average, or 0.16% (HSE06 by 0.26 eV and PBEsol by 0.53 eV), and by 0.5 at most. That met our own marks. It had no case like this one, with such a species on this sort of substrate, so these values' errors may be larger. On the molecules by which we chose the PAW files, r²SCAN's shifts differed on average from those of all-electron PySCF, whose whole core relaxes, by 0.03 eV for O (2%; 8 molecules; 0.05 eV in the final-state part alone), 0.18 eV for Si (7%; 6 molecules; 0.11 eV in the final-state part alone) and 0.05 eV for C (1%; 10 molecules; 0.03 eV in the final-state part alone). In tests on a few insulators and semiconductors, a line moved by 0.03 eV on average and 0.16 at most with the holes twice as far apart, at the same coverage (21 holes, in PBEsol); by 0.03 eV on average and 0.10 at most with a thicker slab (9 holes, in PBEsol); by 0.01 eV on average and 0.08 at most with a finer k-mesh (15 holes, in PBEsol); by 0.03 eV on average and 0.13 at most with a cutoff of 600 eV and exact projectors (9 holes, in r²SCAN). Between our thin slabs of one compound, the distance of the substrate's own lines from each other varies by up to about 0.4 eV (0.7 in SrTiO₃). No shift of a surface species from a free molecule was checked against measurements, and such a one also has the error of the face's vacuum level. The lines are for this coverage, and include the field of the species in the other cells. In three PBEsol tests outside metals, a quarter of the coverage moved a line by 0.14 to 0.37 eV, or 14 to 27% of the species' change to the vacuum level. A line also depends on its structure: bonds 0.02 Å shorter moved one molecule's Hf 4f by 0.22 eV.", "substrate": {"about": "Its own lines are of a hole on one atom near the clean slab's middle, which is only 7 Å under its outermost atoms, moved by their initial-state shifts to the mean of that element's atoms there.", "binding_energy_eV": {"Si 2p3/2": {"r²SCAN": 108.38, "HSE06": 108.42, "PBEsol": 108.13}, "O 1s": {"r²SCAN": 537.58, "HSE06": 537.54, "PBEsol": 537.54}}, "standard_deviation_of_those_atoms'_levels_in_r²SCAN_eV": {"Si": 0.18, "O": 0.16}, "electronic_permittivity_in_the_slab's_middle_in_r²SCAN": 2.3, "change_of_the_vacuum_level_from_the_clean_face's_in_r²SCAN_eV": 0.11}, "lines": [{"line": "O 1s", "atom": "O1", "which_is": "O in O2, bonded to O, and to C of the surface", "atoms_like_it_with_itself": 1, "bond_lengths_ang": {"O": [1.48], "surface C": [1.41]}, "height_over_the_clean_face's_outermost_heavy_atom_ang": -1.4, "doubt": "Its energy was slow to settle, probably as electrons drifted into a level that the hole pulls down. So every functional's value may include some or all of that transfer, and a measured line may be split, or lie higher. ", "binding_energy_eV": {"r²SCAN": 538.55, "HSE06": 538.63, "PBEsol": 538.56}, "shifts": [{"from": "the substrate's own line", "eV": {"r²SCAN": 0.96, "HSE06": 1.09, "PBEsol": 1.02}, "initial-state_part_in_r²SCAN_eV": 1.1, "final-state_part_in_r²SCAN_eV": -0.14}, {"from": "free H2O's O bonded to 2 H", "eV": {"r²SCAN": -1.35, "HSE06": -1.27, "PBEsol": -1.34}, "initial-state_part_in_r²SCAN_eV": 1.43, "final-state_part_in_r²SCAN_eV": -2.78}], "in_r²SCAN": {"bader_charge_without_and_with_the_hole_e": [-0.62, -0.35], "species'_gain_of_bader_electrons_with_the_hole": 0.45, "correction_for_the_hole's_images_already_included_eV": 2.46}}, {"line": "O 1s", "atom": "O2", "which_is": "O in O2, bonded to O, and to Si of the surface", "atoms_like_it_with_itself": 1, "bond_lengths_ang": {"O": [1.48], "surface Si": [1.68]}, "height_over_the_clean_face's_outermost_heavy_atom_ang": -0.6, "binding_energy_eV": {"r²SCAN": 537.64, "HSE06": 537.7, "PBEsol": 537.66}, "shifts": [{"from": "the substrate's own line", "eV": {"r²SCAN": 0.05, "HSE06": 0.16, "PBEsol": 0.12}, "initial-state_part_in_r²SCAN_eV": 0.31, "final-state_part_in_r²SCAN_eV": -0.26}, {"from": "free H2O's O bonded to 2 H", "eV": {"r²SCAN": -2.26, "HSE06": -2.2, "PBEsol": -2.24}, "initial-state_part_in_r²SCAN_eV": 0.64, "final-state_part_in_r²SCAN_eV": -2.9}], "in_r²SCAN": {"bader_charge_without_and_with_the_hole_e": [-0.84, -0.46], "species'_gain_of_bader_electrons_with_the_hole": 0.37, "correction_for_the_hole's_images_already_included_eV": 2.46}}, {"line": "Si 2p3/2", "atom": "Si3", "which_is": "surface Si bonded to O and 2 C, and to O of the species", "atoms_like_it_with_itself": 1, "bond_lengths_ang": {"O": [1.64], "C": [1.84, 1.85], "species O": [1.68]}, "height_over_the_clean_face's_outermost_heavy_atom_ang": -1.3, "binding_energy_eV": {"r²SCAN": 106.4, "HSE06": 106.44, "PBEsol": 106.28}, "shifts": [{"from": "the substrate's own line", "eV": {"r²SCAN": -1.98, "HSE06": -1.98, "PBEsol": -1.84}, "initial-state_part_in_r²SCAN_eV": -1.8, "final-state_part_in_r²SCAN_eV": -0.18}], "in_r²SCAN": {"bader_charge_without_and_with_the_hole_e": [3.0, 2.54], "correction_for_the_hole's_images_already_included_eV": 2.44}}, {"line": "C 1s", "atom": "C4", "which_is": "surface C bonded to 3 H, and to O of the species", "atoms_like_it_with_itself": 1, "bond_lengths_ang": {"H": [1.09, 1.09, 1.09], "species O": [1.41]}, "height_over_the_clean_face's_outermost_heavy_atom_ang": -1.0, "binding_energy_eV": {"r²SCAN": 291.28, "HSE06": 291.31, "PBEsol": 291.19}, "in_r²SCAN": {"bader_charge_without_and_with_the_hole_e": [0.5, -0.58], "correction_for_the_hole's_images_already_included_eV": 2.46}}], "agreement_of_the_functionals": {"shifts_whose_sign_they_agree_on": 4, "shifts_whose_sign_they_disagree_on": 0, "other_shifts_within_0.1_eV_of_zero_in_one_or_more": 1, "their_mean_span": "0.10 eV, or 8% of the shifts' mean size"}, "clean_face's_top_atoms'_binding_energies_in_r²SCAN_eV": ["C bonded to 3 H and Si, 0.3 Å deep: 289.12", "Si bonded to O and 3 C, 1.4 Å deep: 105.89", "O bonded to H and Si, 3.2 Å deep: 537.10", "O bonded to H and Si, 3.8 Å deep: 538.13", "O bonded to 2 Si, 4.9 Å deep: 537.47", "Si bonded to 4 O, 3.9 Å deep: 107.62", "Si bonded to 4 O, 4.1 Å deep: 108.18"], "structure": {"about": "In Å, with z along the outward normal. The atoms with lines are numbered, and the rest of the species and the slab's nearest atoms follow.", "cell_ang": [[12.048, 0.0, 0.0], [-0.184, 12.041, 0.0], [0.0, 0.0, 24.0]], "atoms": ["O1 0.00 0.00 0.00", "O2 -1.23 -0.11 0.81", "Si3 -2.17 -1.30 0.09", "C4 0.57 1.23 0.37", "H 1.46 1.32 -0.25", "H -0.11 2.06 0.17", "H 0.86 1.23 1.43", "O -2.66 -0.81 -1.39", "C -1.18 -2.83 -0.15", "C -3.63 -1.41 1.22", "H -4.36 -2.10 0.79", "H -0.29 -2.61 -0.74", "H -4.11 -0.44 1.32", "H -1.75 -3.59 -0.68", "H -0.86 -3.25 0.81", "H -3.36 -1.76 2.21", "H 1.61 -1.45 -1.40", "Si -2.96 0.44 -2.34", "O -2.07 1.72 -1.81", "O 0.11 3.38 -2.31", "H -3.12 -4.32 1.55", "H 3.10 -1.08 1.35"]}, "run_times": ["the ground state of a slab in VASP, in PBEsol and then r²SCAN and then HSE06, with its answer to a field (139 atoms): 1,091 s on 16 vCPUs (AMD EPYC).", "a core hole of a slab in VASP, in PBEsol and then r²SCAN and then HSE06, 4 runs (139 atoms): 616 to 816 s each on 16 vCPUs (AMD EPYC, Intel Xeon)."]}